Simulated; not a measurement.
{"formula": "Ag8BiTe6", "space_group": "R-3", "property": "relaxed structure and formation energy", "method": {"name": "r²SCAN+rVV10", "program": "our DFT code"}, "notes": ["A learned potential took the relaxation's first steps, and DFT finished it. No distortion of lower symmetry was looked for, except any that an order of spins or orbitals brings, so the crystal may be unstable against one.", "The values with spin–orbit coupling rest on a further run, with no atom moved. All the others leave it out. In our tests on six compounds, our DFT code and VASP differed by 0.01 eV per atom on average in the coupling's effect on the formation energy.", "The hull is built from a list of measured and predicted phases of these elements, in the same method. Most of those were relaxed by a learned potential and then loosely by DFT, which in a few left the potential's cell as it was.", "In our tests the cohesive energies of 22 transition metals missed by 0.4 eV per atom on average, and a compound carries its elements' errors in proportion.", "Without spin–orbit coupling, which lowers free atoms of Tl, Pb, Bi and Po, the cohesive energy is too high.", "The states at the Fermi level are averaged over about 0.1 eV.", "A label such as Ag1 counts that element's sites, in the structure's order.", "The formation energy is relative to fcc Ag, rhombohedral Bi and trigonal Te.", "Our list of phases has no other structure of this formula, so none was compared."], "values": {"formation_energy_eV_per_atom": -0.071, "energy_above_hull_meV_per_atom": 39, "cohesive_energy_eV_per_atom": 2.93, "band_gap_eV": 0.0, "states_at_fermi_level_per_eV_per_atom": 0.47, "unenhanced_sommerfeld_coefficient_mJ_per_K2_per_mol_of_atoms": 1.1, "density_g_per_cm3": 7.94, "volume_Å3_per_atom": 25.61, "magnetic_order": "none", "formation_energy_with_spin_orbit_eV_per_atom": -0.058, "band_gap_with_spin_orbit_eV": 0.0, "states_at_fermi_level_with_spin_orbit_per_eV_per_atom": 0.42, "dimensions_of_bonding": 3, "is_polar": false, "nearest_neighbours_Å": {"Ag–Te": 2.77, "Bi–Te": 3.14}, "neighbours": {"Ag1": "3 Te at 2.77 Å and 4 Ag (3 at 2.94 and 1 at 3.12 Å)", "Ag2": "4 Te (3 at 2.84 to 2.89 and 1 at 3.50 Å) and 6 Ag at 2.88 to 3.21 Å", "Bi": "6 Te at 3.14 Å [BiTe₆ octahedron, angles 85 to 95°]", "Te": "5 Ag (4 at 2.77 to 2.89 and 1 at 3.50 Å) and 1 Bi at 3.14 Å"}, "shortest_distances_of_other_pairs_Å": {"Ag–Bi": 3.74}, "lowest_mixture_of_other_formulas": [{"formula": "Ag2Te", "space_group": "P2_1/c", "share_of_atoms": 0.8, "formation_energy_eV_per_atom": -0.081, "structure_is_from": "the Materials Project"}, {"formula": "Bi2Te3", "space_group": "R-3m", "share_of_atoms": 0.167, "formation_energy_eV_per_atom": -0.268, "structure_is_from": "the Materials Project"}, {"formula": "Te", "share_of_atoms": 0.033}], "energy_above_that_mixture_meV_per_atom": 39}, "structure": {"cell": {"a": 7.585, "c": 23.131}, "sites": [["Ag", "6c", 0, 0, 0.4325], ["Ag", "18f", 0.0318, 0.259, 0.1405], ["Bi", "3a", 0, 0, 0], ["Te", "18f", 0.0012, 0.7054, 0.7378]], "relaxed_in": "r²SCAN+rVV10", "before_relaxation": {"source": "a calculated one from the Alexandria database", "space_group": "R-3", "cell": {"a": 7.719, "c": 23.398}, "sites": [["Ag", "6c", 0, 0, 0.431], ["Ag", "18f", 0.0306, 0.2607, 0.1397], ["Bi", "3a", 0, 0, 0], ["Te", "18f", 0.0022, 0.7037, 0.7383]]}}, "notes_on_the_results": {"notes": ["Through its 3 Te, Ag1 shares edges with 3 Ag, and corners with 6 Ag (Ag–Te–Ag 78 to 126°) and 3 Bi. Through its 4 Te, Ag2 shares edges with 4 Ag and 1 Bi, and corners with 8 Ag (Ag–Te–Ag 68 to 126°) and 2 Bi. Through its 6 Te, Bi shares edges with 6 Ag, and corners with 18 Ag.", "The relaxed crystal is itself among the listed phases, one from Alexandria.", "No lower state came from starting with parallel spins.", "Its Fermi level lies about 0.2 eV below a gap of about 0.9 eV, with 1 hole between them for every 15 atoms."], "on_the_method": {"known_error": "On compounds with a large volume per atom in our tests, it missed measured formation enthalpies by 0.06 eV per atom and volumes by 1.7% on average. Its competing phases and elements may have used any of our builds. Put on one zero, their energies agreed within 0.13 meV per atom in nine of ten, but about one magnetic run in fifty ended in another state."}}, "run_times": {"relaxation_and_ground_state": ["The learned potential PET-MAD, first guess at the structure, which DFT may not use (15 atoms): 16 s on 4 vCPUs (AMD EPYC).", "Our DFT code, r²SCAN+rVV10 single point, 3 runs (15 atoms, spin-polarised): from 30 s (98 k-points, light settings) to 63 s (25 k-points) on 4 vCPUs, summing to 2.6 min.", "Our DFT code, r²SCAN+rVV10 single point, 2 runs (15 atoms): 5 s (98 k-points, light settings) and 9 s (245 k-points) on 16 vCPUs (AMD EPYC).", "Our DFT code, r²SCAN+rVV10 relaxation (15 atoms, 100 k-points, 6 steps): 14 s on 16 vCPUs (AMD EPYC).", "Our DFT code, r²SCAN+rVV10 single point with band energies (15 atoms, 128 k-points, bands at 112 k-points): 2.2 min on 4 vCPUs (Intel Xeon Platinum 8259CL).", "Our DFT code, r²SCAN+rVV10 single point with density of states (15 atoms, 4×4×4 k-mesh, 8×8×8 k-mesh for the density of states): 37 s on 4 vCPUs (AMD EPYC 9R45).", "Our DFT code, r²SCAN+rVV10+SOC single point with density of states (15 atoms, 4×4×4 k-mesh, 8×8×8 k-mesh for the density of states): 42 s on 16 vCPUs (AMD EPYC).", "Together these used 41 vCPU-minutes."]}}